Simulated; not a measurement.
{"formula": "LaPd2Ga3", "space_group": "P6/mmm", "property": "phonon-limited electrical resistivity", "method": {"name": "Harmonic phonons and their coupling to the electrons by linear response in r²SCAN, without spin–orbit coupling, and then the Boltzmann equation, whose result our own script scales to the converged plasma energy", "program": "dft", "known_error": "In our tests it gave 0.35 to 1.6 times the measured resistivities of 37 compounds, and typically 0.85 times."}, "notes": ["The mesh of phonons stands for a supercell 13 Å wide. The electrons' smearing of 0.4 eV, with which the phonons were calculated, can hide a weak charge-density wave. For the sums over the Fermi surface, the phonons and their coupling were interpolated onto a much denser mesh.", "The resistivity that is given without an axis is the inverse of the conductivity's mean over directions, the mean free path is a mean too, and the plasma energy a root mean square.", "In our tests on 20 superconductors, λ in r²SCAN was typically 1.5 times the value inferred from experiment."], "caution": "Some of these results are doubtful; see the notes after them.", "values": {"resistivity_300K_microohm_cm": 19, "resistivity_by_axis_300K_microohm_cm": {"a": 19, "c": 19}, "resistivity_rise_300K_percent_per_K": 0.35, "resistivity_77K_microohm_cm": 3.7, "resistivity_of_8nm_wire_along_best_of_three_axes_300K_microohm_cm": 29, "current_weighted_mean_free_path_300K_nm": 7.6, "drude_lifetime_300K_fs": 7.9, "electronic_thermal_conductivity_by_wiedemann_franz_300K_W_per_m_K": 39, "plasma_energy_eV": 5.7, "plasma_energy_by_axis_eV": {"a": 6.0, "c": 5.0}, "root_mean_square_fermi_speed_1e6_m_per_s": 0.78, "states_of_both_spins_at_fermi_level_per_eV_per_atom": 0.37, "electron_phonon_coupling_lambda": 0.53, "transport_electron_phonon_coupling": 0.54, "phonon_energy_below_which_half_of_the_transport_coupling_lies_meV": 11, "phonon_energy_below_which_half_of_the_resistivity_at_77K_lies_meV": 10}, "structure": {"cell": {"a": 5.434, "c": 4.301}, "sites": [["La", "1a", 0, 0, 0], ["Pd", "2c", "1/3", "2/3", 0], ["Ga", "3g", 0.5, 0, 0.5]], "relaxed_in": "r²SCAN", "starting_structure": "a measured one from the Crystallography Open Database"}, "ground_state": {"method": "r²SCAN", "program": "dft", "energy_above_hull_meV_per_atom": 20, "magnetic_order": "none"}, "notes_on_the_results": {"notes": ["In μΩ cm, the resistivity is 1207 times the transport coupling, λ_tr, over the square of the plasma energy in eV, times 0.98 for how fully 300 K excites the phonons, and times 0.97 for the rest: the current favours the states that scatter least, and the bands change within kT of the Fermi level. The rise with temperature and the value at 77 K are by Ziman's formula, which at 77 K lay 10 to 80% above the full Boltzmann equation in our tests.", "The wire is a square one along a, the best of three directions at right angles, whose walls scatter every electron diffusely. Wires in other directions may differ: in our two tests on cubic metals, they gave up to 7% more in NiAl, and about twice as much in ReO₃.", "The mean free path isn't scaled to the converged plasma energy, and its convergence with the mesh for the Fermi surface wasn't checked. With an eighth of the points on the mesh for the Fermi surface, the resistivity comes out within 1%, and the wire's differs by under 1%. The full mesh's density of states is within 3% of the converged one. The phonons' own mesh wasn't refined. The phonons were calculated directly at none of the wavevectors that would double the primitive cell, so an instability there could be missed."]}, "run_times": {"this_property": ["r²SCAN single point, 2 runs (6 atoms): 6 s (150 k-points) and 7 s (972 k-points) on 4 vCPUs (Intel Xeon 6975P-C).", "r²SCAN relaxation (6 atoms, 441 k-points, 4 steps): 11 s on 4 vCPUs (AMD EPYC).", "r²SCAN DFPT electron–phonon coupling with its ground state, Boltzmann resistivity and Eliashberg equations (6 atoms, 9×9×9 k-mesh, 3×3×3 q-mesh, 20×20×20 fine k- and q-mesh): 5.2 min on 60 vCPUs (AMD EPYC).", "Together these used 5.2 vCPU-hours."]}}